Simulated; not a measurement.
{"formula": "CuMg2InS4", "space_group": "I-42m", "property": "shifts of the vibrations at Γ with pressure", "method": {"name": "harmonic modes at Γ, from force constants by perturbation theory in r²SCAN, in cells with 2% less and more volume, with the shape and atoms relaxed", "program": "The DFT code, with our own scripts for the modes and their slopes", "known_error": "In our tests on 14 insulators without moments, half of 62 measured slopes, all under 10 cm⁻¹ per GPa, were met within 0.4, and nine in ten within 1.1."}, "notes": ["A Grüneisen parameter is −d ln ν/d ln V, and a slope is that times the frequency over the bulk modulus, both at zero pressure and 0 K.", "In our tests, two codes' Grüneisen parameters differed by up to 0.15 for lines above 170 cm⁻¹, and mostly by up to 0.4 for those from 90 to 150, and none under 90 was compared. For a line near 90 cm⁻¹ that pressure softens fast, they were −5.9 and −4.4.", "Polar modes are taken at their transverse frequencies.", "The remaining notes are on the crystal's structure and ground state.", "r²SCAN puts Cu's and Ag's filled d levels too high, so such a compound's gap is typically 0.6 to 1.1 eV too narrow, and can close."], "values": {"highest_mode_slope_cm-1_per_GPa": 10.0, "highest_mode_gruneisen_parameter": 1.84, "least_gruneisen_parameter_of_modes_from_50_cm-1": -0.6, "modes": [{"frequency_cm-1": 81, "symmetry": "B2", "allowed_in": "Raman and infrared", "gruneisen_parameter": 0.6, "slope_cm-1_per_GPa": 0.8, "kinetic_energy_and_motion": "Cu 58%, In 33%"}, {"frequency_cm-1": 90, "symmetry": "E", "allowed_in": "Raman and infrared", "gruneisen_parameter": -0.3, "slope_cm-1_per_GPa": -0.4, "kinetic_energy_and_motion": "Cu 54%, S 26%, Mg 20%"}, {"frequency_cm-1": 111, "symmetry": "E", "allowed_in": "Raman and infrared", "gruneisen_parameter": -0.5, "slope_cm-1_per_GPa": -0.8, "kinetic_energy_and_motion": "In 47%, S 24%, Mg 17%"}, {"frequency_cm-1": 148, "symmetry": "B1", "allowed_in": "Raman", "gruneisen_parameter": -0.6, "slope_cm-1_per_GPa": -1.4, "kinetic_energy_and_motion": "Mg 57%, S 43%"}, {"frequency_cm-1": 186, "symmetry": "B2", "allowed_in": "Raman and infrared", "gruneisen_parameter": 2.05, "slope_cm-1_per_GPa": 5.8, "kinetic_energy_and_motion": "S 43%, Cu 24%, In 22%; stretches Cu–S"}, {"frequency_cm-1": 209, "symmetry": "E", "allowed_in": "Raman and infrared", "gruneisen_parameter": 1.59, "slope_cm-1_per_GPa": 5.1, "kinetic_energy_and_motion": "S 54%, Mg 29%, Cu 16%; stretches Cu–S"}, {"frequency_cm-1": 275, "symmetry": "A1", "allowed_in": "Raman", "gruneisen_parameter": 1.74, "slope_cm-1_per_GPa": 7.3, "kinetic_energy_and_motion": "S 100%; stretches Cu–S"}, {"frequency_cm-1": 275, "symmetry": "A2", "allowed_in": "neither Raman nor infrared", "gruneisen_parameter": 1.21, "slope_cm-1_per_GPa": 5.1, "kinetic_energy_and_motion": "S 100%; stretches Mg–S"}, {"frequency_cm-1": 289, "symmetry": "E", "allowed_in": "Raman and infrared", "gruneisen_parameter": 1.23, "slope_cm-1_per_GPa": 5.4, "kinetic_energy_and_motion": "S 70%, In 19%"}, {"frequency_cm-1": 311, "symmetry": "B2", "allowed_in": "Raman and infrared", "gruneisen_parameter": 1.39, "slope_cm-1_per_GPa": 6.6, "kinetic_energy_and_motion": "S 83%"}, {"frequency_cm-1": 311, "symmetry": "A1", "allowed_in": "Raman", "gruneisen_parameter": 1.08, "slope_cm-1_per_GPa": 5.1, "kinetic_energy_and_motion": "S 100%"}, {"frequency_cm-1": 337, "symmetry": "E", "allowed_in": "Raman and infrared", "gruneisen_parameter": 1.78, "slope_cm-1_per_GPa": 9.2, "kinetic_energy_and_motion": "Mg 56%, S 43%; stretches Mg–S"}, {"frequency_cm-1": 339, "symmetry": "B2", "allowed_in": "Raman and infrared", "gruneisen_parameter": 1.46, "slope_cm-1_per_GPa": 7.6, "kinetic_energy_and_motion": "Mg 71%, S 29%; stretches Mg–S"}, {"frequency_cm-1": 347, "symmetry": "E", "allowed_in": "Raman and infrared", "gruneisen_parameter": 1.77, "slope_cm-1_per_GPa": 9.4, "kinetic_energy_and_motion": "Mg 53%, S 47%; stretches Mg–S"}, {"frequency_cm-1": 355, "symmetry": "B1", "allowed_in": "Raman", "gruneisen_parameter": 1.84, "slope_cm-1_per_GPa": 10.0, "kinetic_energy_and_motion": "S 57%, Mg 43%; stretches Mg–S"}], "bulk_modulus_GPa": 66, "percent_change_of_axes_for_1_percent_of_volume": {"a": 0.34, "c": 0.33}}, "structure": {"cell": {"a": 5.609, "c": 11.159}, "sites": [["Cu", "2a", 0, 0, 0], ["Mg", "4d", 0, 0.5, 0.25], ["In", "2b", 0, 0, 0.5], ["S", "8i", 0.2385, 0.2385, 0.1223]], "relaxed_in": "r²SCAN", "starting_structure": "a calculated one, made by putting other elements into a structure from the Materials Project or the Crystallography Open Database and relaxing it with the learned potential PET-OMat"}, "ground_state": {"method": "r²SCAN", "program": "dft", "energy_above_hull_meV_per_atom": 28, "magnetic_order": "none"}, "notes_on_the_results": {"notes": ["A separate calculation of its harmonic spectrum, by frozen waves, found no imaginary mode at its own wavevectors."]}, "run_times": {"this_property": ["r²SCAN relaxation in a fixed cell, 5 runs (8 atoms, 245 k-points): from 13 s (1 step) to 21 s (3 steps) on 4 vCPUs (AMD EPYC), summing to 86 s.", "r²SCAN DFPT Γ-point phonons with their ground state, 3 runs (8 atoms, 5×5×5 k-mesh): 16 to 20 s each on 16 vCPUs (AMD EPYC), summing to 55 s.", "Together these used 20 vCPU-minutes."]}}